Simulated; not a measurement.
{"formula": "Nb3MoMn8", "space_group": "P1", "property": "electric field gradients and quadrupole couplings", "method": {"name": "r²SCAN", "program": "dft", "known_error": "In our tests on 74 crystals, none a known magnet or with a U, 83 quadrupole couplings lay typically 10% from the measured ones, but small ones can be far off, and in four salts with nearly degenerate d orbitals Fe's Mössbauer splittings were mostly 1.6 to 3 times too large."}, "notes": ["The gradients are for atoms at rest. Vzz is the tensor's principal value of largest size. A coupling is the size of eQVzz/h, for the isotope's tabulated quadrupole moment Q (Stone, IAEA, INDC(NDS)-0833, 2021). A site's number counts its element's sites in the structure's order.", "The gradients are those of the magnetic state, whose order, uneven filling of the orbitals or slight distortion can give a site a gradient or an asymmetry that the structure's symmetry forbids. Where it makes a site's atoms differ, the largest is given. An NQR line leaves out the hyperfine field of that order, which would split it.", "The remaining notes are on the crystal's structure and ground state.", "A non-collinear magnetic order, of which none was calculated, may be lower.", "r²SCAN can give a metal moments that are too large, or that the real one lacks, and can choose the wrong order."], "caution": "Some of these results are doubtful; see the notes after them.", "values": {"sites": {"Nb1": {"Vzz_1e21_V_per_m2": 2.58, "asymmetry": 0.66, "Vzz_axis": "towards a neighbouring Mn", "isotope": "93Nb", "quadrupole_coupling_size_MHz": 20.0, "highest_NQR_line_MHz": 3.21}, "Nb2": {"Vzz_1e21_V_per_m2": -2.44, "asymmetry": 0.41, "Vzz_axis": "at 54° to its shortest bond (to Mn)", "isotope": "93Nb", "quadrupole_coupling_size_MHz": 18.9, "highest_NQR_line_MHz": 3.1}, "Nb3": {"Vzz_1e21_V_per_m2": 2.38, "asymmetry": 0.35, "Vzz_axis": "at 74° to its shortest bond (to Mn)", "isotope": "93Nb", "quadrupole_coupling_size_MHz": 18.4, "highest_NQR_line_MHz": 3.04}, "Mo": {"Vzz_1e21_V_per_m2": 3.99, "asymmetry": 0.53, "isotope": "95Mo", "quadrupole_coupling_size_MHz": 2.12, "highest_NQR_line_MHz": 0.607}, "Mn1": {"Vzz_1e21_V_per_m2": -0.42, "asymmetry": 0.9, "isotope": "55Mn", "quadrupole_coupling_size_MHz": 3.38, "highest_NQR_line_MHz": 0.91}, "Mn2": {"Vzz_1e21_V_per_m2": 1.37, "asymmetry": 0.33, "isotope": "55Mn", "quadrupole_coupling_size_MHz": 10.9, "highest_NQR_line_MHz": 3.21}, "Mn3": {"Vzz_1e21_V_per_m2": -0.99, "asymmetry": 0.77, "isotope": "55Mn", "quadrupole_coupling_size_MHz": 7.87, "highest_NQR_line_MHz": 2.16}, "Mn4": {"Vzz_1e21_V_per_m2": -1.56, "asymmetry": 0.34, "isotope": "55Mn", "quadrupole_coupling_size_MHz": 12.4, "highest_NQR_line_MHz": 3.64}, "Mn5": {"Vzz_1e21_V_per_m2": 1.82, "asymmetry": 0.6, "isotope": "55Mn", "quadrupole_coupling_size_MHz": 14.5, "highest_NQR_line_MHz": 4.11}, "Mn6": {"Vzz_1e21_V_per_m2": -0.72, "asymmetry": 0.72, "isotope": "55Mn", "quadrupole_coupling_size_MHz": 5.74, "highest_NQR_line_MHz": 1.59}, "Mn7": {"Vzz_1e21_V_per_m2": -0.78, "asymmetry": 0.84, "isotope": "55Mn", "quadrupole_coupling_size_MHz": 6.26, "highest_NQR_line_MHz": 1.7}, "Mn8": {"Vzz_1e21_V_per_m2": 0.91, "asymmetry": 0.94, "isotope": "55Mn", "quadrupole_coupling_size_MHz": 7.25, "highest_NQR_line_MHz": 1.94}}}, "structure": {"cell": {"a": 4.949, "b": 4.974, "c": 8.045, "alpha": 90.74, "beta": 90.03, "gamma": 119.49}, "sites": [["Nb", "1a", 0, 0, 0], ["Nb", "1a", 0.0174, 0.0271, 0.3755], ["Nb", "1a", 0.6597, 0.3172, 0.8614], ["Mo", "1a", 0.6691, 0.3275, 0.5036], ["Mn", "1a", 0.0053, 0.5055, 0.1872], ["Mn", "1a", 0.1731, 0.8346, 0.68], ["Mn", "1a", 0.1818, 0.3468, 0.6904], ["Mn", "1a", 0.3476, 0.6736, 0.945], ["Mn", "1a", 0.3542, 0.679, 0.431], ["Mn", "1a", 0.515, 0.0159, 0.1882], ["Mn", "1a", 0.5267, 0.4953, 0.1897], ["Mn", "1a", 0.7017, 0.8469, 0.6845]], "relaxed_in": "r²SCAN", "starting_structure": "a calculated one from the Alexandria database"}, "ground_state": {"method": "r²SCAN", "program": "dft", "energy_above_hull_meV_per_atom": 47, "magnetic_order": "antiferromagnetic"}, "notes_on_the_results": {"notes": ["By Löwdin's projections, Nb1's d orbitals hold 4.48 electrons, and dxy + dx²−y² − (dxz + dyz)/2 − dz² is +0.05, with z along the axis of Vzz; Nb2's d orbitals hold 4.48 electrons, and dxy + dx²−y² − (dxz + dyz)/2 − dz² is −0.08, with z along the axis of Vzz; Nb3's d orbitals hold 4.48 electrons, and dxy + dx²−y² − (dxz + dyz)/2 − dz² is +0.04, with z along the axis of Vzz. These counts move charge from anions to cations, so they compare only between sites with like neighbours, and to about 0.03 electron. A positive imbalance makes Vzz more positive, but uneven p orbitals, which aren't counted, often outweigh it.", "At Mo, Mn1, Mn2, Mn3, Mn4, Mn5, Mn6, Mn7 and Mn8, a coarser mesh of k-points may change the gradient by up to a quarter, or by 0.04 × 10²¹ V/m² where it is small.", "Where the asymmetry is near 1, Vzz's sign and axis say little.", "The remaining notes are on the crystal's structure and ground state.", "The crystal's relaxation began in space group P3m1 with 12 atoms in the primitive cell, and didn't keep that symmetry."]}, "run_times": {"this_property": ["r²SCAN single point with electric field gradients (24 atoms, 588 k-points, spin-polarised): 30 min on 32 vCPUs (AMD EPYC).", "r²SCAN single point with electric field gradients (24 atoms, 300 k-points, spin-polarised): 19 min on 16 vCPUs (AMD EPYC).", "r²SCAN single point (24 atoms, 300 k-points, spin-polarised): 9.5 min on 16 vCPUs (AMD EPYC).", "Together these used 23 vCPU-hours."]}}